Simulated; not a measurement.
{"formula": "CaSO4·2H2O", "space_group": "C2/c", "property": "effective masses", "method": {"name": "r²SCAN+rVV10 without spin–orbit coupling or phonons, as the bare bands' conductivity masses, averaged over each edge's carriers at 300 K", "program": "The DFT code and BoltzTraP2 26.3.1", "known_error": "We have no test on bands as narrow as its holes', whose masses depend strongly on the functional, and whose real carriers often hop as small polarons, while in our tests the electrons' masses of 12 semiconductors were 8% off HSE06's."}, "notes": ["A carrier's mass is the harmonic mean over directions.", "The distance to the next band is the least at one k-point, among the states within 0.1 eV of the edge.", "Values are capped at 50 mₑ. A heavier mass is only rough, and the interpolation's noise can make it far too light.", "The remaining notes are on the crystal's structure and ground state.", "The gap in r²SCAN+rVV10 is typically 20 to 30% too narrow, by our tests."], "values": {"electron_mass_mₑ": 0.56, "electron_masses_by_direction_mₑ": {"at 13° from the normal to the bc plane": 0.53, "along b": 0.56, "at 13° from c": 0.58}, "electron_mass_within_layers_mₑ": 0.55, "electron_density_of_states_mass_mₑ": 0.55, "effective_density_of_conduction_states_at_300_K_per_cm3": 1e+19, "conduction_bottom_at": "Γ", "distance_to_the_next_conduction_band_eV": 1.6, "hole_mass_mₑ": 8.0, "hole_masses_by_direction_mₑ": {"at 12° from a": 3.6, "at 12° from the normal to the ab plane": 12, "along b": "over 50"}, "hole_mass_within_layers_mₑ": 5.6, "hole_density_of_states_mass_mₑ": 8.1, "effective_density_of_valence_states_at_300_K_per_cm3": 5.8e+20, "valence_top_at": "Γ", "distance_to_the_next_valence_band_eV": 0.01}, "structure": {"cell": {"a": 5.602, "b": 15.268, "c": 6.236, "beta": 116.23}, "sites": [["Ca", "4e", 0, 0.174, 0.25], ["H", "8f", -0.0216, 0.4248, 0.0391], ["H", "8f", 0.2455, 0.4975, 0.5171], ["S", "4e", 0, 0.8303, 0.25], ["O", "8f", 0.1502, 0.2259, 0.6576], ["O", "8f", 0.1842, 0.1157, 0.9531], ["O", "8f", 0.2112, 0.4352, 0.521]], "relaxed_in": "r²SCAN+rVV10", "starting_structure": "a calculated one from the Materials Project"}, "ground_state": {"method": "r²SCAN+rVV10", "program": "dft", "energy_above_hull_meV_per_atom": 19, "magnetic_order": "none"}, "notes_on_the_results": {"notes": ["Holes, whose edge lies at Γ: 3.62 mₑ at 12° from a, 12.3 at 12° from the normal to the ab plane and 60 along b, with a harmonic mean of 8.03. Within the layers the mass runs from 3.62 mₑ at 12° from a to 12.3 at 12° from the normal to the ab plane, with a harmonic mean of 5.60. Their density-of-states mass, with all bands and valleys, is 8.10 mₑ. At the edge's own wavevector, the next band lies 0.23 eV lower. Among the states within 0.1 eV of the edge, that vertical distance falls to about 0.01 eV.", "The remaining notes are on the crystal's structure and ground state.", "Another structure of this formula, a measured one (COD 2300258) in space group C2/c too but with its atoms arranged differently, lies 17 meV per atom below the crystal."]}, "run_times": {"this_property": ["r²SCAN+rVV10 single point with band energies, 5 runs (24 atoms, 40 k-points): from 10 s (bands at 77 k-points) to 28 s (bands at 320 k-points) on 16 vCPUs (AMD EPYC), summing to 88 s.", "BoltzTraP2, band interpolation and Boltzmann transport (24 atoms, 7 bands, 382 irreducible k-points): 9 s on 4 vCPUs (AMD EPYC).", "Together these used 24 vCPU-minutes."]}}